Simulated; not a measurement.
{"series": "recombinative desorption, as the site changes (reaction: Cl* + H* → HCl(g); crystal: Si; face: (001)-2×1 in a cell of four dimers; cover of the other sites: H)", "what_changes": "the site", "about": "These values are gathered from the members' own records, and the series may have further members that aren't given here. A pair of members is compared in the methods that have both. The methods disagree on it if two put it in opposite orders, each by more than any stated margin, and it's otherwise too close to tell if one is within that margin. Signs are counted likewise. A percentage is null where the mean size is within the margin. Agreement between methods doesn't show that they're right.", "quantities": [{"quantity": "the largest rise on the whole way from the reactants to the products, any desorption included, in eV", "methods_and_checks": ["Plane-wave PAW DFT on slabs in the DFT code, with no zero-point terms. A learned potential proposed the structures, r²SCAN+rVV10 converged them, and any other method is a single point on those. This sort of step missed our check against measurements. Against 6 measured barriers to the desorption of H₂ from Si, Ge and diamond, and of HCl and HBr from Ge, with zero-point terms added and the lowest of our mechanisms for each, r²SCAN+rVV10 was off by 0.33 eV on average (15% of their mean size), and too high in 4. On the same structures the error was 0.34 eV (15%) in HSE06-D3(BJ), 0.43 eV (19%) in rev-vdW-DF2, 0.49 eV (21%) in RPBE. Of 8 differences over 0.3 eV between those cases, r²SCAN+rVV10 had the right sign in 8, and was off by 0.63 eV (39%) on average. Most of the references rest on desorption peaks with an assumed prefactor, and are uncertain by about 15%. The largest misses, on diamond, are each for one mechanism. RPBE has no dispersion term, so can put a state that dispersion binds, as it does a large adsorbed molecule, far too high. The methods' agreement is therefore also counted without it. A value “on a cluster” is a hybrid's on the slab, corrected to the named method on a cluster that is cut from it, and so isn't independent of that hybrid's."], "members": [{"member": "at neighbouring atoms of two dimers in one row (Si–Cl and Si–H)", "note": "Its own record lists a doubt.", "r²SCAN+rVV10": 3.16, "CCSD(T) on a cluster": 3.19, "HSE06-D3(BJ)": 3.15, "rev-vdW-DF2": 3.1, "RPBE": 2.84, "ωB97M-V on a cluster": 3.19}, {"member": "at the two atoms of one dimer (Si–Cl and Si–H)", "note": "No saddle was found.", "r²SCAN+rVV10": 3.07, "CCSD(T) on a cluster": 2.99, "HSE06-D3(BJ)": 3.02, "rev-vdW-DF2": 2.82, "RPBE": 2.5, "ωB97M-V on a cluster": 3.12}], "agreement": {"margin": 0.03, "all methods but CCSD(T) on a cluster and RPBE and ωB97M-V on a cluster": {"on_each_member's_sign": {"agree": 2, "disagree": 0}, "on_each_pair's_order": {"agree": 1, "disagree": 0}}, "all methods": {"on_each_member's_sign": {"agree": 2, "disagree": 0}, "on_each_pair's_order": {"agree": 1, "disagree": 0}}, "HSE06-D3(BJ) against r²SCAN+rVV10": {"on_each_member's_sign": {"agree": 2, "disagree": 0}, "on_each_pair's_order": {"agree": 1, "disagree": 0}, "mean_difference": -0.03, "mean_absolute_difference_as_percent_of_the_mean_size": 1.0, "mean_absolute_difference_in_changes_between_members_as_percent_of_their_mean_size": 44.4}, "rev-vdW-DF2 against r²SCAN+rVV10": {"on_each_member's_sign": {"agree": 2, "disagree": 0}, "on_each_pair's_order": {"agree": 1, "disagree": 0}, "mean_difference": -0.155, "mean_absolute_difference_as_percent_of_the_mean_size": 5.0, "mean_absolute_difference_in_changes_between_members_as_percent_of_their_mean_size": 211.1}, "CCSD(T) on a cluster against r²SCAN+rVV10": {"on_each_member's_sign": {"agree": 2, "disagree": 0}, "on_each_pair's_order": {"agree": 1, "disagree": 0}, "mean_difference": -0.025, "mean_absolute_difference_as_percent_of_the_mean_size": 1.8, "mean_absolute_difference_in_changes_between_members_as_percent_of_their_mean_size": 122.2}, "RPBE against r²SCAN+rVV10": {"on_each_member's_sign": {"agree": 2, "disagree": 0}, "on_each_pair's_order": {"agree": 1, "disagree": 0}, "mean_difference": -0.445, "mean_absolute_difference_as_percent_of_the_mean_size": 14.3, "mean_absolute_difference_in_changes_between_members_as_percent_of_their_mean_size": 277.8}, "ωB97M-V on a cluster against r²SCAN+rVV10": {"on_each_member's_sign": {"agree": 2, "disagree": 0}, "on_each_pair's_order": {"agree": 1, "disagree": 0}, "mean_difference": 0.04, "mean_absolute_difference_as_percent_of_the_mean_size": 1.3, "mean_absolute_difference_in_changes_between_members_as_percent_of_their_mean_size": 22.2}}}, {"quantity": "the reaction energy, in eV", "methods_and_checks": ["Plane-wave PAW DFT on slabs in the DFT code, with no zero-point terms. A learned potential proposed the structures, r²SCAN+rVV10 converged them, and any other method is a single point on those. This sort of step missed our check against measurements. Against 6 measured barriers to the desorption of H₂ from Si, Ge and diamond, and of HCl and HBr from Ge, with zero-point terms added and the lowest of our mechanisms for each, r²SCAN+rVV10 was off by 0.33 eV on average (15% of their mean size), and too high in 4. On the same structures the error was 0.34 eV (15%) in HSE06-D3(BJ), 0.43 eV (19%) in rev-vdW-DF2, 0.49 eV (21%) in RPBE. Of 8 differences over 0.3 eV between those cases, r²SCAN+rVV10 had the right sign in 8, and was off by 0.63 eV (39%) on average. Most of the references rest on desorption peaks with an assumed prefactor, and are uncertain by about 15%. The largest misses, on diamond, are each for one mechanism. RPBE has no dispersion term, so can put a state that dispersion binds, as it does a large adsorbed molecule, far too high. The methods' agreement is therefore also counted without it. A value “on a cluster” is a hybrid's on the slab, corrected to the named method on a cluster that is cut from it, and so isn't independent of that hybrid's."], "members": [{"member": "at neighbouring atoms of two dimers in one row (Si–Cl and Si–H)", "note": "Its own record lists a doubt.", "r²SCAN+rVV10": 3.16, "HSE06-D3(BJ)": 3.15, "rev-vdW-DF2": 3.1, "RPBE": 2.75}, {"member": "at the two atoms of one dimer (Si–Cl and Si–H)", "r²SCAN+rVV10": 3.07, "CCSD(T) on a cluster": 2.99, "HSE06-D3(BJ)": 3.02, "rev-vdW-DF2": 2.82, "RPBE": 2.5, "ωB97M-V on a cluster": 3.12}], "agreement": {"margin": 0.03, "all methods but RPBE and CCSD(T) on a cluster and ωB97M-V on a cluster": {"on_each_member's_sign": {"agree": 2, "disagree": 0}, "on_each_pair's_order": {"agree": 1, "disagree": 0}}, "all methods": {"on_each_member's_sign": {"agree": 2, "disagree": 0}, "on_each_pair's_order": {"agree": 1, "disagree": 0}}, "HSE06-D3(BJ) against r²SCAN+rVV10": {"on_each_member's_sign": {"agree": 2, "disagree": 0}, "on_each_pair's_order": {"agree": 1, "disagree": 0}, "mean_difference": -0.03, "mean_absolute_difference_as_percent_of_the_mean_size": 1.0, "mean_absolute_difference_in_changes_between_members_as_percent_of_their_mean_size": 44.4}, "rev-vdW-DF2 against r²SCAN+rVV10": {"on_each_member's_sign": {"agree": 2, "disagree": 0}, "on_each_pair's_order": {"agree": 1, "disagree": 0}, "mean_difference": -0.155, "mean_absolute_difference_as_percent_of_the_mean_size": 5.0, "mean_absolute_difference_in_changes_between_members_as_percent_of_their_mean_size": 211.1}, "RPBE against r²SCAN+rVV10": {"on_each_member's_sign": {"agree": 2, "disagree": 0}, "on_each_pair's_order": {"agree": 1, "disagree": 0}, "mean_difference": -0.49, "mean_absolute_difference_as_percent_of_the_mean_size": 15.7, "mean_absolute_difference_in_changes_between_members_as_percent_of_their_mean_size": 177.8}}}]}